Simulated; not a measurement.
{"formula": "DyPt2Ge2", "space_group": "P4/nmm", "property": "Raman spectrum", "method": {"name": "harmonic modes at Γ, from force constants by perturbation theory in r²SCAN", "program": "Our DFT code, with our own scripts for the modes and their symmetries", "known_error": "In our tests on 8 metals, half of 23 measured Raman lines were met within 2.1%, but three were 13 to 15% off."}, "notes": ["Only a few kinds of bond are examined in naming a mode's motion, so it may also stretch others.", "The lines' areas aren't calculated.", "The k-points can move a metal's low modes far: in our tests a denser mesh raised one by half in one metal, and made a large imaginary one real in another.", "Wavevectors q are in the reciprocal axes of the conventional cell.", "Our tests of these vibrations against measurement had no crystal with a partly filled 4f shell in the core.", "The values leave out spin–orbit coupling.", "The remaining notes are on the crystal's structure and ground state.", "Dy is calculated as trivalent, with its 4f electrons held in the core, so their moment and levels are left out. Its PAW file is pslibrary's, regenerated with an added f projector that was set by agreement with VASP.", "The ground state's values with spin–orbit coupling are our DFT code's without it, plus the changes that VASP finds in r²SCAN, since our DFT code can't add it with our PAW files that hold 4f electrons in the core."], "caution": "Some of these results are doubtful; see the notes after them.", "structure": {"origin_choice": 2, "cell": {"a": 4.274, "c": 10.042}, "sites": [["Dy", "2c", 0.25, 0.25, 0.2485], ["Pt", "2a", 0.75, 0.25, 0], ["Pt", "2c", 0.25, 0.25, 0.6267], ["Ge", "2b", 0.75, 0.25, 0.5], ["Ge", "2c", 0.25, 0.25, 0.8669]], "relaxed_in": "r²SCAN", "starting_structure": "a calculated one from the Open Quantum Materials Database"}, "values": {"lines_allowed_by_symmetry": 10, "strongest_line_cm-1": null, "strongest_line_percent_of_area": null, "strongest_line_efficiency_1e-9_per_cm_per_sr": null, "total_efficiency_1e-9_per_cm_per_sr": null, "lines": [{"frequency_cm-1": 35, "symmetry": "Eg", "kinetic_energy_and_motion": "Pt 72%, Ge 22%"}, {"frequency_cm-1": 62, "symmetry": "B1g", "kinetic_energy_and_motion": "Pt 100%"}, {"frequency_cm-1": 62, "symmetry": "Eg", "kinetic_energy_and_motion": "Pt 78%, Ge 18%"}, {"frequency_cm-1": 74, "symmetry": "A1g", "kinetic_energy_and_motion": "Dy 100%"}, {"frequency_cm-1": 74, "symmetry": "Eg", "kinetic_energy_and_motion": "Dy 89%"}, {"frequency_cm-1": 112, "symmetry": "A1g", "kinetic_energy_and_motion": "Pt 89%"}, {"frequency_cm-1": 153, "symmetry": "B1g", "kinetic_energy_and_motion": "Ge 100%"}, {"frequency_cm-1": 197, "symmetry": "Eg", "kinetic_energy_and_motion": "Ge 78%, Pt 21%; stretches Pt–Ge"}, {"frequency_cm-1": 242, "symmetry": "Eg", "kinetic_energy_and_motion": "Ge 82%, Pt 18%; stretches Pt–Ge"}, {"frequency_cm-1": 259, "symmetry": "A1g", "kinetic_energy_and_motion": "Ge 89%; stretches Pt–Ge"}], "optical_modes_by_where_symmetry_allows_them": {"Raman": "3A1g + 2B1g + 5Eg", "infrared": "4A2u + 4Eu"}}, "ground_state": {"method": "r²SCAN", "program": "our DFT code", "energy_above_hull_meV_per_atom": 16, "magnetic_order_without_4f_moments": "none"}, "notes_on_the_results": {"notes": ["In frozen waves, with the same functional and other k-points, the mode nearest to the one at 153 cm⁻¹ lies at 163, so that frequency is doubtful.", "In r²SCAN the crystal has no gap, so any laser would be in resonance.", "Its harmonic spectrum, by frozen waves, has a mode of 40i cm⁻¹ at q = (1/4, 1/4, 1/4), so the crystal may distort at 0 K, and all of this is for the undistorted structure.", "The remaining notes are on the crystal's structure and ground state.", "The crystal lies 16 meV per atom above another structure of this formula, one built by analogy with a form of LaPt₂Ge₂, in space group P2_1/c."]}, "run_times": {"this_property": ["Our DFT code, r²SCAN DFPT Γ-point phonons with their ground state (10 atoms, 486 k-points): 11 min on 16 vCPUs (Intel Xeon)."]}}